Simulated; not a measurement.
{"formula": "Ba2CuGeSi2", "space_group": "Fmmm", "property": "plasma frequency and Fermi velocity", "method": {"name": "r²SCAN", "program": "The DFT code and BoltzTraP2 26.3.1", "known_error": "In our tests on 28 metals, its plasma frequencies missed the measured ones by 13% in the median and were mostly too high, most of all in the magnets Fe and FeSn, at 1.7 and 2.6 times the measured."}, "notes": ["BoltzTraP2 interpolated the bands from 320 irreducible k-points. The sums over the Fermi surface are at 300 K, without spin–orbit coupling. The plasma frequency is Drude's, unscreened. All electrons are taken to have one mean free path λ, which isn't calculated. Correlations that make electrons heavier are left out."], "caution": "Some of these results are doubtful; see the notes after them.", "values": {"plasma_frequency_eV": 1.17, "rms_fermi_velocity_1e5_m_per_s": 3.08, "resistivity_times_mean_free_path_1e-16_ohm_m2": 117, "lowest_plasma_frequency_eV": 0.81, "highest_plasma_frequency_eV": 1.48, "resistivity_times_mean_free_path_along_best_axis_1e-16_ohm_m2": 82.3, "resistivity_times_mean_free_path_along_worst_axis_1e-16_ohm_m2": 193}, "structure": {"cell": {"a": 8.423, "b": 10.049, "c": 14.591}, "sites": [["Ba", "8f", 0.25, 0.25, 0.25], ["Ba", "8h", 0, 0.2428, 0], ["Cu", "8i", 0, 0, 0.3382], ["Ge", "8i", 0, 0, 0.1671], ["Si", "16n", 0.2447, 0, 0.418]], "relaxed_in": "r²SCAN", "starting_structure": "a calculated one from the Open Quantum Materials Database"}, "ground_state": {"method": "r²SCAN", "program": "dft", "energy_above_hull_meV_per_atom": 1, "magnetic_order": "none"}, "notes_on_the_results": {"notes": ["The plasma frequency is 1.48 eV along a, 1.11 along b and 0.81 along c, with a root mean square of 1.17. On their own k-mesh, these sums have 0.14 states per eV and atom at the Fermi level.", "The resistivity times λ is 82.3 × 10⁻¹⁶ Ω m² along a, 120 along b and 193 along c, with a harmonic mean of 117.", "In this method it has few carriers, whose number rests on a slight overlap of the bands, so these figures are only rough."]}, "run_times": {"this_property": ["r²SCAN single point with band energies, 5 runs (12 atoms, 144 k-points): from 10 s (bands at 48 k-points) to 37 s (bands at 320 k-points) on 16 vCPUs (AMD EPYC), summing to 1.9 min.", "BoltzTraP2, band interpolation and Boltzmann transport, 3 runs (12 atoms, 6 bands): from 3 s (48 irreducible k-points) to 3 s (320 irreducible k-points) on 4 vCPUs (AMD EPYC), summing to 9 s.", "Together these used 30 vCPU-minutes."]}}